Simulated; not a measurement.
{"formula": "C12H12AlCl2N", "space_group": "P2_1", "property": "effective masses", "method": {"name": "r²SCAN+rVV10 without spin–orbit coupling or phonons, as the bare bands' conductivity masses, averaged over each edge's carriers at 300 K", "program": "The DFT code and BoltzTraP2 26.3.1"}, "notes": ["A carrier's mass is the harmonic mean over directions.", "The distance to the next band is the least at one k-point, among the states within 0.1 eV of the edge.", "A density-of-states mass gives the effective density of states at 300 K, and can lie under the conductivity mass where a band isn't parabolic.", "Values are capped at 50 mₑ. A heavier mass is only rough, and the interpolation's noise can make it far too light.", "Coordinates of k are in the reciprocal axes of the conventional cell.", "The remaining notes are on the crystal's structure and ground state.", "In a crystal of molecules, the gap in r²SCAN+rVV10 was typically 35 to 45% narrower than by G₀W₀ in our tests."], "structure": {"cell": {"a": 6.241, "b": 10.619, "c": 9.571, "beta": 105.22}, "sites": [["N", "2a", 0.1131, 0.0016, 0.2646], ["H", "2a", 0.0872, 0.4933, 0.5889], ["H", "2a", 0.1371, 0.8029, 0.2415], ["H", "2a", 0.1655, 0.4278, 0.2266], ["H", "2a", 0.1126, 0.0672, 0.7112], ["H", "2a", 0.1698, 0.3948, 0.9734], ["H", "2a", 0.2044, 0.5782, 0.7507], ["H", "2a", 0.1958, 0.41, 0.7526], ["H", "2a", 0.2443, 0.861, 0.4209], ["H", "2a", 0.3965, 0.8845, 0.2901], ["H", "2a", 0.3184, 0.8369, 1.0095], ["H", "2a", 0.3579, 0.8265, 0.762], ["H", "2a", 0.4378, 0.2104, 0.7935], ["Al", "2a", 0.3028, 0.1435, 0.3689], ["C", "2a", 0.0477, 0.4786, 0.1425], ["C", "2a", 0.0516, 0.4605, 0.9974], ["C", "2a", 0.1089, 0.4954, 0.7054], ["C", "2a", 0.0962, 0.0246, 0.1103], ["C", "2a", 0.1068, 0.0562, 0.8229], ["C", "2a", 0.2307, 0.8789, 0.307], ["C", "2a", 0.2494, 0.1119, 0.0793], ["C", "2a", 0.2592, 0.124, 0.9324], ["C", "2a", 0.3863, 0.1855, 0.1926], ["C", "2a", 0.4223, 0.205, 0.9037], ["C", "2a", 0.4425, 0.7746, 0.9867], ["C", "2a", 0.4644, 0.7671, 0.8438], ["Cl", "2a", 0.0866, 0.2651, 0.4466], ["Cl", "2a", 0.4546, 0.5705, 0.4483]], "relaxed_in": "r²SCAN+rVV10", "starting_structure": "a measured one from the Crystallography Open Database"}, "values": {"electron_mass_mₑ": 5.0, "electron_masses_by_direction_mₑ": {"along b": 2.1, "at 7° from the normal to the bc plane": 11, "at 7° from c": 36}, "electron_density_of_states_mass_mₑ": 8.2, "effective_density_of_conduction_states_at_300_K_per_cm3": 5.9e+20, "conduction_bottom_at": "near k = (0.2, 0, 0.27)", "distance_to_the_next_conduction_band_eV": 0.0, "hole_mass_mₑ": "over 50", "hole_masses_by_direction_mₑ": {"at 16° from the normal to the bc plane": "over 50", "at 16° from c": "over 50", "along b": "over 50"}, "hole_density_of_states_mass_mₑ": 23, "effective_density_of_valence_states_at_300_K_per_cm3": 2.7e+21, "valence_top_at": "near k = (0.08, 0.06, −0.17)", "distance_to_the_next_valence_band_eV": 0.0}, "ground_state": {"method": "r²SCAN+rVV10", "program": "dft", "energy_above_hull_meV_per_atom": 177, "magnetic_order": "none"}, "notes_on_the_results": {"notes": ["Holes, whose edge lies at a point near k = (0.08, 0.06, −0.17): 52 mₑ at 16° from the normal to the bc plane, 93 at 16° from c and 100 along b, with a harmonic mean of 75. Their density-of-states mass, with all bands and valleys, is 22.6 mₑ. At the edge's own wavevector, the next band lies 0.03 eV lower. Among the states within 0.1 eV of the edge, that vertical distance falls to zero.", "The remaining notes are on the crystal's structure and ground state.", "Its volume ends 7% smaller than in the measured structure from which it began. The calculation leaves out thermal and zero-point expansion."], "on_the_method": {"known_error": "We have no test on crystals of molecules or on bands as narrow as its electrons' and holes', whose masses depend strongly on the functional, and whose real carriers often hop as small polarons."}}, "run_times": {"this_property": ["r²SCAN+rVV10 single point with band energies, 6 runs (56 atoms, 20 k-points): from 6 s (bands at 2 k-points) to 2.6 min (bands at 251 k-points) on 16 vCPUs, summing to 7.9 min.", "BoltzTraP2, band interpolation and Boltzmann transport (56 atoms, 4 bands, 511 irreducible k-points): 5 s on 4 vCPUs (AMD EPYC).", "Together these used 2.1 vCPU-hours."]}}